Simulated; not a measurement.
{"formula": "Ta2Ga3Al4", "space_group": "C2/m", "property": "optical response and colour of a metal", "method": {"name": "r²SCAN", "program": "dft", "known_error": "In our tests on 21 metals, its reflectance near 633 nm missed the measured one by 4 percentage points in the median, but by 19 to 28 in copper, TiN and AuAl₂, and in an earlier test by 38 in VN."}, "notes": ["The spectrum is that of independent particles, without local fields or spin–orbit coupling. The free electrons' damping isn't calculated, but taken as 0.1 eV. The transitions between bands are smeared by 0.1 eV, and their lifetimes, which would smooth peaks and dips, are left out.", "A reflectance is a flat surface's at normal incidence, and the colour is that of its mirror reflection in daylight. They and ε are means over polarisations. The film is free-standing and has that mean ε, and the sunlight is AM1.5G. The sphere is far smaller than the wavelength, and a value for a range is a mean over photon energy.", "The lowest plasmon is taken as the first energy at which ε₁ rises through zero with an ε₂ under 2, or under 5 if that zero is sharp. The strongest peak of energy loss can lie far higher. Over 8 eV ε₁ often grazes zero, so the plasmon can be many eV wide, and another zero could have counted. Its energy hasn't been tested against measurement."], "structure": {"cell": {"a": 9.374, "b": 3.737, "c": 8.764, "beta": 111.86}, "sites": [["Ta", "4i", 0.3463, 0, 0.7837], ["Ga", "2a", 0, 0, 0], ["Ga", "4i", 0.3257, 0, 0.4524], ["Al", "4i", 0.0153, 0, 0.6743], ["Al", "4i", 0.3269, 0, 0.1103]], "relaxed_in": "r²SCAN", "starting_structure": "a calculated one from the Alexandria database"}, "values": {"unscreened_plasma_energy_of_free_electrons_eV": 3.14, "least_unscreened_plasma_energy_over_polarisations_eV": 2.81, "polarisation_of_plasmon_and_onset": "in the direction in which the crystal conducts best", "lowest_plasmon_eV": 17.34, "interband_onset_eV": null, "reflectance_percent": {"450 nm": 56, "550 nm": 54, "633 nm": 54, "650 nm": 55}, "permittivity_at_633_nm": {"ε1": 17, "ε2": 28}, "interband_ε2": {"0.5 eV": 34, "0.75 eV": 30, "1 eV": 19, "1.25 eV": 16, "1.5 eV": 22, "2 eV": 28, "3 eV": 27, "5 eV": 16}, "colour_CIELAB": {"L*": 79, "a*": 0, "b*": -2, "C*": 2}, "sunlight_absorbed_by_an_opaque_piece_percent": 46, "daylight_through_a_10_nm_film_percent": 14, "width_of_hyperbolic_range_eV": 0.0, "absorption_of_a_small_sphere_in_water_um2_per_um3": {"400 to 700 nm": 7.2, "700 to 1350 nm": 3.1}, "mean_interband_ε2_from_800_to_2500_nm": 23}, "ground_state": {"method": "r²SCAN", "program": "dft", "energy_above_hull_meV_per_atom": 95, "magnetic_order": "none"}, "notes_on_the_results": {"notes": ["The free electrons' plasma energy is 3.14 eV (3.6 at 5° from c, 3.0 along b and 2.8 nearly perpendicular to the bc plane). The plasmon is given for light polarised in the direction in which the crystal conducts best. That polarisation's ε₁ first rises through zero at 0.60 eV, but with an ε₂ of 46 that is too damped to count as a plasmon. The lowest zero that is sharp, or has little loss, is the plasmon at 17.34 eV.", "Up to 8 eV, the mean ε₂ of the transitions between bands has a local peak of 29 at 2.3 eV. For light polarised in the direction in which the crystal conducts best, the ε₂ of the transitions between bands is already over 1 at 0.3 eV, the lowest energy that is looked at, so no onset is given. A clear window, in which it stays under 1 just above the plasmon, is looked for only where the plasmon lies under 5 eV.", "At 633 nm, depending on the polarisation, the reflectance runs from 51 to 60%, a contrast of 9 points.", "The absorption of a small sphere of it in water has no strong, clear peak between 0.5 and 5 eV, but rises to 32 μm² per μm³ by 5 eV. The sphere's plasmon needs ε₁ near −3.5 and a small ε₂.", "From 2.79 eV to 3.96 eV, ε₁ is negative for one polarisation and positive for another, and that is the widest of several such stretches. But to count as hyperbolic it has to be larger in size than ε₂ in both, and no such range is 0.05 eV wide. Within that stretch it comes nearest at 3.08 eV, where ε is −4.8 + 25i at 5° from a and 8.7 + 27i along b."]}, "run_times": {"this_property": ["r²SCAN single point with independent-particle optics (9 atoms, 480 k-points, 240-point k-mesh for the optics, 93 bands, k·p interpolation between the k-points): 18 s on 16 vCPUs (AMD EPYC)."]}}